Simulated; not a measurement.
{"material": "amorphous Sn₀.₆Zr₀.₄O₂ on GaP", "family": "amorphous insulators on silicon, germanium and other cubic channels", "design": {"channel": "GaP", "host": "Sn", "guest": "Zr", "share": 0.4, "nitrogen": 0}, "what": "one periodic stack of amorphous Sn₀.₆Zr₀.₄O₂ and GaP(001), with two interfaces", "formula": "Ga48Sn24Zr16O92P40", "method": "A stack is periodic, with two abrupt interfaces on GaP(001), and has no native oxide, interlayer, hydrogen or fixed charge. Both of the channel's faces end in Ga. The insulator has just enough extra anions to take the electrons of the faces' cut bonds. The insulator was melted and quenched between the faces by the learned potential PET-MAD, with every mass set to 25 u, under restraints that keep the channel whole, its back bonds free of anions, the anions apart and the film unpolarised. Then r²SCAN relaxed it for up to about eight steps at one k-point, with the channel's inner planes held, and lined up the two sides by the potentials at their atoms. The insulator's edges are medians over 6 cells of the glass alone, which PET-MAD quenched and r²SCAN relaxed. They are from PBE0 with 1/ε∞ of exact exchange, in one snapshot of PET-MAD's zero-point and 300 K vibrations. The channel's edges are HSE06's at r²SCAN's lattice, with the valence edge raised as spin–orbit coupling raises r²SCAN's. The code is our DFT code, but for the channel's lattice and spin–orbit shift and the glass's ε∞, which are VASP's.", "check_against_measurements": {"summary": "This method failed its check, against internal photoemission from one group on 12 channels and photoemission from seven groups on silicon. Between channels, a change in the insulator's conduction edge over the channel's valence edge was 0.68 eV off (root mean square), where 0.5 was allowed and predicting no change gives 0.70. A change of insulator was 0.69 eV off for electrons, against 0.64, and 0.87 for holes, against 0.92. Without silica, both were about twice as far off as predicting no change. Against internal photoemission, the conduction edges of insulators other than silica lay 0.5 eV too low on silicon, on average, and 0.5 eV too high on germanium. Barriers for holes were 0.7 eV too high on average, and Al₂O₃'s and HfO₂'s on silicon 0.9 to 2.3 eV too high. Nine of the alloy channels weren't compared, SiGe among them. The channel's gap, which the barrier for electrons subtracts, is unchecked, as are the density, the permittivity and the bonds.", "properties": {}}, "caveats": ["The potential feels no long-range field, and it sets where the ions near the interface end up, and so the interface's dipole. Melting eight pairs again in r²SCAN moved their mean barriers by up to 0.7 eV, and the standard errors leave that out.", "A stack has a gap if r²SCAN gives it over 0.3 eV at its one k-point. The others are averaged in, and the mean is unsound if they are the majority.", "By our own rule, a cell is partly crystallised if its cations' strongest Bragg peak is over half a perfect crystal's. Glassy ones have 0.15 to 0.4 of it, and some lie between.", "The hybrid's gaps of these glasses can miss those of real films by about 2 eV either way. Silica's is 9.9 eV against a measured 8.9 (Afanas'ev and Stesmans, 2000)."], "this_stack": {"electron_barrier_ev": -0.273, "hole_barrier_ev": 2.308, "r2scan_gap_at_one_k_point_ev": 1.484}, "mean_of_all_stacks": {"electron_barrier_ev": -0.644, "hole_barrier_ev": 2.68, "percent_with_a_gap": 90.0}, "partly_crystallised": false, "strongest_bragg_peak_of_the_cations": 0.259, "mean_atom_of_the_channel_faces": {"bonds_to_insulator_anions": 1.938, "bonds_to_insulator_cations": 0.062, "bonds_along_the_face": 0.0, "share_with_under_four_bonds": 0.062}, "largest_force_left_ev_angstrom": 0.224, "quench_ps": 14.1, "structure_from_learned_potential": {"lattice_angstrom": [[10.9, 0.0, 0.0], [0.0, 10.9, 0.0], [0.0, 0.0, 31.755]], "sites_fractional": [["Ga", 0.0073, 0.0067, 0.4307], ["Ga", 0.2844, 0.2577, 0.4309], ["Ga", 0.9873, 0.4798, 0.4222], ["Ga", 0.2421, 0.7765, 0.4317], ["Ga", 0.4641, 0.9883, 0.4334], ["Ga", 0.757, 0.2877, 0.4353], ["Ga", 0.4403, 0.4938, 0.4383], ["Ga", 0.7971, 0.7681, 0.431], ["P", 0.1365, 0.3682, 0.3866], ["P", 0.3798, 0.1243, 0.3835], ["P", 0.1242, 0.8869, 0.3829], ["P", 0.3624, 0.6357, 0.3881], ["P", 0.6158, 0.3915, 0.3909], ["P", 0.8764, 0.1421, 0.392], ["P", 0.6257, 0.8743, 0.396], ["P", 0.8835, 0.6294, 0.3829], ["Ga", 0.0022, 0.2489, 0.344], ["Ga", 0.2521, 0.0038, 0.3416], ["Ga", 0.006, 0.7561, 0.3416], ["Ga", 0.2504, 0.5036, 0.3434], ["Ga", 0.508, 0.2576, 0.3449], ["Ga", 0.7505, 0.0055, 0.3485], ["Ga", 0.5029, 0.7509, 0.3468], ["Ga", 0.7463, 0.501, 0.3448], ["P", 0.125, 0.125, 0.3003], ["P", 0.375, 0.375, 0.3003], ["P", 0.125, 0.625, 0.3003], ["P", 0.375, 0.875, 0.3003], ["P", 0.625, 0.125, 0.3003], ["P", 0.875, 0.375, 0.3003], ["P", 0.625, 0.625, 0.3003], ["P", 0.875, 0.875, 0.3003], ["Ga", 0.0, 0.0, 0.2574], ["Ga", 0.25, 0.25, 0.2574], ["Ga", 0.0, 0.5, 0.2574], ["Ga", 0.25, 0.75, 0.2574], ["Ga", 0.5, 0.0, 0.2574], ["Ga", 0.75, 0.25, 0.2574], ["Ga", 0.5, 0.5, 0.2574], ["Ga", 0.75, 0.75, 0.2574], ["P", 0.125, 0.375, 0.2145], ["P", 0.375, 0.125, 0.2145], ["P", 0.125, 0.875, 0.2145], ["P", 0.375, 0.625, 0.2145], ["P", 0.625, 0.375, 0.2145], ["P", 0.875, 0.125, 0.2145], ["P", 0.625, 0.875, 0.2145], ["P", 0.875, 0.625, 0.2145], ["Ga", 0.0, 0.25, 0.1716], ["Ga", 0.25, 0.0, 0.1716], ["Ga", 0.0, 0.75, 0.1716], ["Ga", 0.25, 0.5, 0.1716], ["Ga", 0.5, 0.25, 0.1716], ["Ga", 0.75, 0.0, 0.1716], ["Ga", 0.5, 0.75, 0.1716], ["Ga", 0.75, 0.5, 0.1716], ["P", 0.125, 0.125, 0.1287], ["P", 0.375, 0.375, 0.1287], ["P", 0.125, 0.625, 0.1287], ["P", 0.375, 0.875, 0.1287], ["P", 0.625, 0.125, 0.1287], ["P", 0.875, 0.375, 0.1287], ["P", 0.625, 0.625, 0.1287], ["P", 0.875, 0.875, 0.1287], ["Ga", 0.0012, 0.0011, 0.0855], ["Ga", 0.2564, 0.2417, 0.0845], ["Ga", 0.9993, 0.4963, 0.0838], ["Ga", 0.2481, 0.753, 0.0857], ["Ga", 0.4984, 0.9994, 0.0852], ["Ga", 0.7542, 0.2526, 0.0833], ["Ga", 0.504, 0.4937, 0.0848], ["Ga", 0.7552, 0.7454, 0.0857], ["P", 0.122, 0.3581, 0.0439], ["P", 0.3819, 0.1187, 0.0383], ["P", 0.1244, 0.8773, 0.0427], ["P", 0.3731, 0.6239, 0.0446], ["P", 0.6287, 0.3729, 0.0389], ["P", 0.8897, 0.1326, 0.0407], ["P", 0.6274, 0.8739, 0.0441], ["P", 0.8743, 0.6221, 0.0401], ["Ga", 0.0419, 0.2212, 0.9909], ["Ga", 0.2446, 0.9998, 0.9962], ["Ga", 0.9859, 0.7655, 0.0006], ["Ga", 0.2515, 0.4847, 0.0072], ["Ga", 0.5218, 0.2317, 0.9948], ["Ga", 0.7567, 0.0045, 0.0058], ["Ga", 0.5318, 0.715, 0.0081], ["Ga", 0.7373, 0.5139, 0.9937], ["O", 0.5398, 0.3994, 0.545], ["O", 0.2986, 0.877, 0.9606], ["O", 0.934, 0.3915, 0.5464], ["O", 0.5383, 0.0061, 0.8989], ["Sn", 0.9357, 0.7016, 0.695], ["O", 0.8921, 0.8966, 0.4504], ["O", 0.4173, 0.3348, 0.4586], ["O", 0.311, 0.5782, 0.7177], ["O", 0.243, 0.9166, 0.7093], ["O", 0.9331, 0.8118, 0.8249], ["O", 0.7546, 0.7038, 0.6791], ["Zr", 0.6185, 0.8335, 0.6647], ["Sn", 0.8931, 0.2705, 0.6814], ["O", 0.1059, 0.0561, 0.822], ["Sn", 0.0804, 0.2811, 0.5196], ["O", 0.8403, 0.4307, 0.4524], ["Sn", 0.6878, 0.1166, 0.6154], ["Zr", 0.0931, 0.7277, 0.6047], ["O", 0.189, 0.2726, 0.7845], ["Sn", 0.2892, 0.6988, 0.8254], ["O", 0.6998, 0.4487, 0.6211], ["Sn", 0.5138, 0.8401, 0.7611], ["O", 0.7993, 0.7562, 0.8991], ["O", 0.6329, 0.5751, 0.7427], ["Sn", 0.8731, 0.6663, 0.853], ["O", 0.9858, 0.538, 0.8834], ["O", 0.6479, 0.9169, 0.7258], ["O", 0.9206, 0.618, 0.7506], ["O", 0.332, 0.9292, 0.5567], ["O", 0.6561, 0.1142, 0.9769], ["O", 0.5151, 0.6875, 0.5503], ["O", 0.7213, 0.949, 0.634], ["O", 0.204, 0.1968, 0.4768], ["O", 0.9391, 0.6302, 0.627], ["O", 0.939, 0.2034, 0.4886], ["O", 0.1645, 0.7301, 0.8748], ["O", 0.4725, 0.3813, 0.8627], ["Sn", 0.1281, 0.6039, 0.9199], ["Zr", 0.4493, 0.0142, 0.845], ["O", 0.9955, 0.2601, 0.8524], ["O", 0.4802, 0.3674, 0.7833], ["Zr", 0.9906, 0.8265, 0.5063], ["O", 0.1778, 0.7894, 0.7872], ["O", 0.9731, 0.3586, 0.6356], ["Sn", 0.9056, 0.89, 0.9188], ["O", 0.0288, 0.754, 0.9438], ["O", 0.8201, 0.4448, 0.9501], ["O", 0.0032, 0.2628, 0.9344], ["O", 0.772, 0.563, 0.5551], ["Zr", 0.0369, 0.9056, 0.7862], ["Zr", 0.5304, 0.2326, 0.698], ["O", 0.6838, 0.2135, 0.482], ["O", 0.0154, 0.88, 0.6365], ["O", 0.3882, 0.9596, 0.7806], ["O", 0.1184, 0.1247, 0.5518], ["O", 0.3557, 0.3793, 0.9802], ["Zr", 0.6579, 0.1309, 0.9109], ["Sn", 0.6542, 0.535, 0.6771], ["Sn", 0.3808, 0.3791, 0.919], ["Sn", 0.701, 0.0441, 0.7804], ["Sn", 0.6185, 0.3202, 0.8276], ["Zr", 0.2037, 0.5753, 0.5114], ["O", 0.513, 0.2566, 0.9367], ["O", 0.0973, 0.0735, 0.7434], ["O", 0.4772, 0.9006, 0.622], ["Sn", 0.3915, 0.7711, 0.5844], ["O", 0.8421, 0.6981, 0.4828], ["O", 0.464, 0.7748, 0.704], ["O", 0.7792, 0.5384, 0.8259], ["O", 0.6341, 0.1327, 0.5546], ["O", 0.97, 0.1078, 0.6599], ["Sn", 0.3648, 0.054, 0.6071], ["O", 0.107, 0.6845, 0.6757], ["O", 0.7594, 0.3289, 0.7885], ["O", 0.1954, 0.0502, 0.6308], ["O", 0.719, 0.2155, 0.6671], ["O", 0.3754, 0.1649, 0.8157], ["Sn", 0.5984, 0.5461, 0.576], ["Sn", 0.0867, 0.9846, 0.6852], ["Sn", 0.2759, 0.7417, 0.6951], ["O", 0.0804, 0.8724, 0.562], ["O", 0.7985, 0.4389, 0.7001], ["O", 0.0535, 0.4912, 0.4756], ["Zr", 0.0088, 0.2018, 0.79], ["O", 0.9545, 0.2904, 0.7386], ["Zr", 0.5038, 0.2404, 0.5172], ["O", 0.2442, 0.2989, 0.8822], ["O", 0.5066, 0.1473, 0.6371], ["O", 0.1552, 0.1158, 0.966], ["O", 0.3572, 0.5769, 0.479], ["Zr", 0.0107, 0.0311, 0.5927], ["O", 0.364, 0.1757, 0.7136], ["O", 0.3362, 0.8971, 0.4574], ["O", 0.8782, 0.0547, 0.7862], ["O", 0.2723, 0.7636, 0.6323], ["O", 0.8159, 0.0444, 0.9085], ["O", 0.6078, 0.911, 0.8104], ["O", 0.562, 0.646, 0.6341], ["O", 0.3702, 0.8357, 0.859], ["Zr", 0.4469, 0.5286, 0.753], ["O", 0.2985, 0.5218, 0.8072], ["Zr", 0.2798, 0.1026, 0.7614], ["O", 0.3724, 0.1632, 0.5542], ["Sn", 0.7972, 0.4916, 0.7628], ["O", 0.6136, 0.1633, 0.7459], ["O", 0.2965, 0.54, 0.9055], ["Sn", 0.3191, 0.3423, 0.8235], ["O", 0.1358, 0.7272, 0.4735], ["O", 0.0654, 0.9674, 0.9017], ["O", 0.4435, 0.0864, 0.481], ["O", 0.7273, 0.3008, 0.8817], ["O", 0.125, 0.557, 0.9787], ["Sn", 0.8912, 0.5348, 0.5068], ["Sn", 0.8047, 0.1303, 0.5236], ["O", 0.8674, 0.8912, 0.981], ["Zr", 0.1172, 0.1514, 0.8885], ["O", 0.2455, 0.6688, 0.5641], ["Sn", 0.2381, 0.8854, 0.903], ["O", 0.1984, 0.4061, 0.5355], ["O", 0.6184, 0.1359, 0.8344], ["O", 0.8842, 0.9679, 0.5366], ["O", 0.0136, 0.6508, 0.5419], ["O", 0.4487, 0.691, 0.7893], ["O", 0.8552, 0.1538, 0.5861], ["O", 0.9775, 0.8667, 0.7234], ["Zr", 0.8902, 0.3714, 0.9003], ["O", 0.5167, 0.4177, 0.6952], ["Sn", 0.8795, 0.4735, 0.6017], ["O", 0.2847, 0.054, 0.884], ["Zr", 0.267, 0.0321, 0.5065], ["O", 0.6187, 0.6198, 0.9748], ["O", 0.1011, 0.9727, 0.4795]]}, "structure_after_r2scan": {"lattice_angstrom": [[10.9, 0.0, 0.0], [0.0, 10.9, 0.0], [0.0, 0.0, 31.755]], "sites_fractional": [["Ga", 0.0035, 0.0034, 0.4304], ["Ga", 0.2803, 0.2535, 0.4313], ["Ga", 0.985, 0.4766, 0.4226], ["Ga", 0.2396, 0.7729, 0.4312], ["Ga", 0.4629, 0.984, 0.4333], ["Ga", 0.7553, 0.2844, 0.4355], ["Ga", 0.4413, 0.4872, 0.4382], ["Ga", 0.7935, 0.7652, 0.4315], ["P", 0.1351, 0.3663, 0.3871], ["P", 0.3777, 0.1212, 0.3839], ["P", 0.1214, 0.8846, 0.3829], ["P", 0.3622, 0.632, 0.389], ["P", 0.6134, 0.3894, 0.3916], ["P", 0.8747, 0.1407, 0.3922], ["P", 0.6241, 0.8719, 0.3961], ["P", 0.882, 0.6272, 0.3834], ["Ga", 0.0009, 0.2478, 0.3438], ["Ga", 0.2505, 0.0018, 0.3415], ["Ga", 0.0037, 0.7535, 0.3415], ["Ga", 0.2495, 0.5027, 0.3435], ["Ga", 0.5053, 0.2553, 0.3448], ["Ga", 0.7495, 0.0035, 0.3482], ["Ga", 0.5012, 0.7495, 0.3466], ["Ga", 0.7448, 0.4994, 0.3448], ["P", 0.125, 0.125, 0.3003], ["P", 0.375, 0.375, 0.3003], ["P", 0.125, 0.625, 0.3003], ["P", 0.375, 0.875, 0.3003], ["P", 0.625, 0.125, 0.3003], ["P", 0.875, 0.375, 0.3003], ["P", 0.625, 0.625, 0.3003], ["P", 0.875, 0.875, 0.3003], ["Ga", 0.0, 0.0, 0.2574], ["Ga", 0.25, 0.25, 0.2574], ["Ga", 0.0, 0.5, 0.2574], ["Ga", 0.25, 0.75, 0.2574], ["Ga", 0.5, 0.0, 0.2574], ["Ga", 0.75, 0.25, 0.2574], ["Ga", 0.5, 0.5, 0.2574], ["Ga", 0.75, 0.75, 0.2574], ["P", 0.125, 0.375, 0.2145], ["P", 0.375, 0.125, 0.2145], ["P", 0.125, 0.875, 0.2145], ["P", 0.375, 0.625, 0.2145], ["P", 0.625, 0.375, 0.2145], ["P", 0.875, 0.125, 0.2145], ["P", 0.625, 0.875, 0.2145], ["P", 0.875, 0.625, 0.2145], ["Ga", 0.0, 0.25, 0.1716], ["Ga", 0.25, 0.0, 0.1716], ["Ga", 0.0, 0.75, 0.1716], ["Ga", 0.25, 0.5, 0.1716], ["Ga", 0.5, 0.25, 0.1716], ["Ga", 0.75, 0.0, 0.1716], ["Ga", 0.5, 0.75, 0.1716], ["Ga", 0.75, 0.5, 0.1716], ["P", 0.125, 0.125, 0.1287], ["P", 0.375, 0.375, 0.1287], ["P", 0.125, 0.625, 0.1287], ["P", 0.375, 0.875, 0.1287], ["P", 0.625, 0.125, 0.1287], ["P", 0.875, 0.375, 0.1287], ["P", 0.625, 0.625, 0.1287], ["P", 0.875, 0.875, 0.1287], ["Ga", 0.0003, 0.0016, 0.0859], ["Ga", 0.2574, 0.2409, 0.0848], ["Ga", 0.9996, 0.497, 0.0842], ["Ga", 0.2476, 0.753, 0.0858], ["Ga", 0.4977, 0.9999, 0.0848], ["Ga", 0.7517, 0.2536, 0.0839], ["Ga", 0.5015, 0.4953, 0.0843], ["Ga", 0.755, 0.7444, 0.0854], ["P", 0.1246, 0.3598, 0.0443], ["P", 0.3797, 0.1182, 0.0367], ["P", 0.1218, 0.8766, 0.0425], ["P", 0.3692, 0.6249, 0.043], ["P", 0.6257, 0.3717, 0.0384], ["P", 0.8865, 0.133, 0.0412], ["P", 0.6262, 0.8728, 0.0437], ["P", 0.8729, 0.6184, 0.0388], ["Ga", 0.0368, 0.2244, 0.9938], ["Ga", 0.2411, 0.9959, 0.9955], ["Ga", 0.9796, 0.7685, 0.0011], ["Ga", 0.2513, 0.4835, 0.0047], ["Ga", 0.5213, 0.2312, 0.9932], ["Ga", 0.7536, 0.005, 0.0052], ["Ga", 0.5312, 0.7139, 0.0075], ["Ga", 0.7335, 0.5096, 0.9926], ["O", 0.5344, 0.3938, 0.545], ["O", 0.2863, 0.8732, 0.9585], ["O", 0.9332, 0.387, 0.5476], ["O", 0.5276, 0.9976, 0.8985], ["Sn", 0.9255, 0.6951, 0.6891], ["O", 0.8886, 0.8937, 0.4511], ["O", 0.4147, 0.3278, 0.4592], ["O", 0.309, 0.5641, 0.7147], ["O", 0.2126, 0.8937, 0.7171], ["O", 0.9341, 0.7965, 0.8273], ["O", 0.7428, 0.694, 0.6754], ["Zr", 0.608, 0.8263, 0.6648], ["Sn", 0.8843, 0.2597, 0.6828], ["O", 0.1201, 0.9979, 0.801], ["Sn", 0.0772, 0.2748, 0.5199], ["O", 0.837, 0.4283, 0.4532], ["Sn", 0.6799, 0.1116, 0.6145], ["Zr", 0.0893, 0.7205, 0.603], ["O", 0.1856, 0.2409, 0.7853], ["Sn", 0.2887, 0.6592, 0.8316], ["O", 0.6911, 0.4435, 0.6203], ["Sn", 0.5143, 0.8043, 0.7628], ["O", 0.7905, 0.7549, 0.9015], ["O", 0.6134, 0.5815, 0.7403], ["Sn", 0.8552, 0.6615, 0.8551], ["O", 0.9694, 0.5267, 0.8814], ["O", 0.6449, 0.8931, 0.7277], ["O", 0.9103, 0.6244, 0.7475], ["O", 0.3271, 0.9235, 0.5571], ["O", 0.6509, 0.1121, 0.9759], ["O", 0.513, 0.6873, 0.5503], ["O", 0.711, 0.9466, 0.6367], ["O", 0.2017, 0.1913, 0.4778], ["O", 0.9307, 0.6247, 0.6248], ["O", 0.934, 0.1991, 0.4896], ["O", 0.1488, 0.7239, 0.8733], ["O", 0.4711, 0.3664, 0.8578], ["Sn", 0.1149, 0.5975, 0.9168], ["Zr", 0.4459, 0.9889, 0.8433], ["O", 0.0026, 0.2207, 0.8537], ["O", 0.4731, 0.3362, 0.7781], ["Zr", 0.9899, 0.8204, 0.5052], ["O", 0.1771, 0.7268, 0.7869], ["O", 0.9622, 0.3596, 0.6396], ["Sn", 0.9012, 0.8881, 0.9184], ["O", 0.0233, 0.7479, 0.9441], ["O", 0.8067, 0.4349, 0.9474], ["O", 0.9982, 0.2643, 0.9371], ["O", 0.7656, 0.5546, 0.5542], ["Zr", 0.0415, 0.8445, 0.7804], ["Zr", 0.5301, 0.2178, 0.7008], ["O", 0.6792, 0.2096, 0.4819], ["O", 0.008, 0.8716, 0.6353], ["O", 0.3883, 0.9267, 0.7802], ["O", 0.1118, 0.1209, 0.5534], ["O", 0.3627, 0.3942, 0.9751], ["Zr", 0.6478, 0.1229, 0.9096], ["Sn", 0.6409, 0.5258, 0.6758], ["Sn", 0.3844, 0.3827, 0.9143], ["Sn", 0.7003, 0.0148, 0.7788], ["Sn", 0.6131, 0.2963, 0.8227], ["Zr", 0.2036, 0.5675, 0.5112], ["O", 0.5106, 0.2554, 0.9348], ["O", 0.1036, 0.099, 0.7294], ["O", 0.4716, 0.8943, 0.6219], ["Sn", 0.3867, 0.7656, 0.5848], ["O", 0.8425, 0.6938, 0.4832], ["O", 0.4506, 0.773, 0.7038], ["O", 0.7478, 0.5642, 0.8218], ["O", 0.6263, 0.123, 0.5538], ["O", 0.9566, 0.1003, 0.6561], ["Sn", 0.3603, 0.0488, 0.6069], ["O", 0.1004, 0.67, 0.6738], ["O", 0.7526, 0.3443, 0.7891], ["O", 0.1934, 0.0386, 0.6319], ["O", 0.7111, 0.2122, 0.6659], ["O", 0.3759, 0.1369, 0.8133], ["Sn", 0.5913, 0.5417, 0.5747], ["Sn", 0.0773, 0.9808, 0.6827], ["Sn", 0.2666, 0.7289, 0.695], ["O", 0.0763, 0.8661, 0.5612], ["O", 0.7866, 0.4369, 0.7018], ["O", 0.0523, 0.4844, 0.4761], ["Zr", 0.0103, 0.1637, 0.7862], ["O", 0.9327, 0.2647, 0.7416], ["Zr", 0.4971, 0.2352, 0.5163], ["O", 0.2473, 0.2911, 0.8829], ["O", 0.5013, 0.1395, 0.6375], ["O", 0.1506, 0.1183, 0.9669], ["O", 0.3586, 0.5661, 0.4805], ["Zr", 0.9999, 0.0241, 0.5909], ["O", 0.3742, 0.1414, 0.7145], ["O", 0.3339, 0.8931, 0.4576], ["O", 0.8766, 0.0259, 0.7852], ["O", 0.2651, 0.7631, 0.6327], ["O", 0.8076, 0.04, 0.9095], ["O", 0.6073, 0.8848, 0.8113], ["O", 0.5458, 0.6358, 0.6334], ["O", 0.3622, 0.8141, 0.8598], ["Zr", 0.4341, 0.506, 0.7523], ["O", 0.2936, 0.4888, 0.8042], ["Zr", 0.2727, 0.0656, 0.7594], ["O", 0.3684, 0.1585, 0.5548], ["Sn", 0.78, 0.5053, 0.762], ["O", 0.6311, 0.1496, 0.746], ["O", 0.2897, 0.5428, 0.8939], ["Sn", 0.3165, 0.3118, 0.8211], ["O", 0.136, 0.7212, 0.4739], ["O", 0.0585, 0.966, 0.8998], ["O", 0.4404, 0.0798, 0.4816], ["O", 0.7225, 0.2866, 0.8782], ["O", 0.1202, 0.5275, 0.9718], ["Sn", 0.8901, 0.5298, 0.5071], ["Sn", 0.7977, 0.1242, 0.5228], ["O", 0.8675, 0.8938, 0.981], ["Zr", 0.1194, 0.1522, 0.8977], ["O", 0.2435, 0.6604, 0.565], ["Sn", 0.2276, 0.8769, 0.9004], ["O", 0.1955, 0.3994, 0.5361], ["O", 0.6177, 0.1144, 0.8322], ["O", 0.8798, 0.9634, 0.5371], ["O", 0.0122, 0.6444, 0.5417], ["O", 0.4446, 0.6597, 0.7928], ["O", 0.8456, 0.1512, 0.585], ["O", 0.9654, 0.8562, 0.7193], ["Zr", 0.8814, 0.3572, 0.8997], ["O", 0.5117, 0.4037, 0.696], ["Sn", 0.8709, 0.4647, 0.6016], ["O", 0.2748, 0.0432, 0.881], ["Zr", 0.2651, 0.0243, 0.5056], ["O", 0.6162, 0.617, 0.9742], ["O", 0.0979, 0.9679, 0.4796]]}, "definitions": "The barrier for holes is the channel's valence edge less the insulator's, and that for electrons is the insulator's conduction edge less the channel's. By our own rule, the glass's valence edge passes over one filled level for every 20 anions, which in oxides usually puts it 0.2 to 0.7 eV under the highest, and with nitrogen can put it further. Its conduction edge passes over up to as many empty levels that are spread over fewer than ten atoms.", "run_times": ["r²SCAN and HSE06 on the channel's crystal in our DFT code (8 atoms): 15 s on 16 vCPUs (AMD EPYC).", "melt, quench and vibrations of the glass with PET-MAD, 6 runs (105 atoms): 2,007 to 2,516 s each on 4 vCPUs (AMD EPYC).", "r²SCAN relaxation of the glass in our DFT code, 6 runs (105 atoms): 172 to 466 s each on 16 vCPUs (AMD EPYC, Intel Xeon).", "levels of the glass in our DFT code, once with HSE06 and twice with dielectric-dependent PBE0, 6 runs (105 atoms): 337 to 797 s each on 16 vCPUs (AMD EPYC, Intel Xeon).", "melt and quench of the insulator on the channel with PET-MAD, 10 runs (220 atoms): 513 to 1,322 s each on 16 vCPUs (AMD EPYC, Intel Xeon).", "r²SCAN relaxation of the stack in our DFT code, 10 runs (220 atoms): 139 to 476 s each on 16 vCPUs (Intel Xeon)."]}